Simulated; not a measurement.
{"formula": "CoSb2O3Br2", "space_group": "P-1", "property": "dielectric response", "method": {"name": "r²SCAN+U+rVV10 (U = 2.3 eV on Co) finite displacements for the vibrations and the Born charges, by forces and Berry phases, and HSE06 perturbation theory for the electronic permittivity, at 0 K, in its magnetic order", "program": "dft", "known_error": "In our tests of this method on magnetic insulators in which HSE06 gave a value, most of them with a U, the electronic permittivity was typically 5% from the measured one (12 crystals, whose mean errors reached 10%), and the static one typically 7% (15, many measured at room temperature, whose mean errors reached 21%), but no tested crystal was made of layers or chains."}, "notes": ["The indices and the reflectance, at normal incidence, hold well below the gap and above the vibrations, and the polarisability is by Clausius and Mossotti's relation. A single permittivity is a mean over directions, and the single index and the reflectance follow from the mean electronic permittivity. The principal indices are listed lowest first, and the birefringence is their spread.", "Tensors have x along a and y in the plane of a and b, and a Born tensor is that of the atom at its site's listed position, with a row for each direction of the field. An element's sites are numbered in the structure's order.", "The listed frequencies are harmonic, at Γ and transverse, with each degenerate set given once. Stability away from Γ wasn't calculated.", "The values leave out spin–orbit coupling.", "The remaining notes are on the crystal's structure and ground state.", "In our tests on oxides, the gap in r²SCAN with a U missed measured ones by 0.5 eV on average, and was about as often too wide as too narrow.", "r²SCAN+U+rVV10 can choose the wrong magnetic order, or give one to a crystal that really has none."], "caution": "Some of these results are doubtful; see the notes after them.", "values": {"static_permittivity": 11.1, "electronic_permittivity": 4.46, "ionic_permittivity": 6.6, "refractive_index": 2.11, "principal_refractive_indices": [1.991, 2.103, 2.238], "birefringence": 0.246, "reflectance_below_the_gap": 0.128, "electronic_polarisability_Å3_per_formula_unit": 20.7, "static_permittivity_tensor": [[12.7, -1.7, 1.49], [-1.7, 13.7, 0.12], [1.49, 0.12, 6.86]], "electronic_permittivity_tensor": [[4.72, -0.3, 0.18], [-0.3, 4.66, 0], [0.18, 0, 4.02]], "born_charges_e": [{"site": "Co", "mean": 2.28, "tensor": [[2.88, -0.19, -0.2], [-0.11, 2.19, -0.12], [-0.13, -0.1, 1.78]]}, {"site": "Sb1", "mean": 3.51, "tensor": [[3.26, -0.04, 0.03], [-0.13, 4.27, -0.3], [0.03, -0.14, 2.98]]}, {"site": "Sb2", "mean": 3.6, "tensor": [[3.43, -0.46, 1.2], [-0.25, 3.91, 0.33], [0.6, 0.07, 3.44]]}, {"site": "O1", "mean": -2.13, "tensor": [[-2.26, -0.24, -0.48], [-0.25, -1.62, -0.83], [-0.02, -0.04, -2.5]]}, {"site": "O2", "mean": -2.29, "tensor": [[-2.07, -0.25, -0.74], [-0.42, -3.76, 0.05], [-0.29, 0.12, -1.03]]}, {"site": "O3", "mean": -1.97, "tensor": [[-1.76, 0.7, 0.41], [0.71, -1.84, 0.73], [0.23, 0.06, -2.32]]}, {"site": "Br1", "mean": -1.54, "tensor": [[-1.89, 0.49, 0.1], [0.5, -1.61, 0.11], [0.08, 0.1, -1.12]]}, {"site": "Br2", "mean": -1.45, "tensor": [[-1.58, -0.01, -0.32], [-0.05, -1.55, 0.03], [-0.52, -0.07, -1.22]]}], "infrared_active_frequencies_cm-1": [61, 71, 75, 87, 94, 101, 116, 133, 168, 188, 200, 209, 249, 296, 353, 438, 474, 496, 548, 569, 641], "permittivity_that_each_adds": [0.29, 0.44, 1.2, 1.22, 0.32, 0.21, 0.26, 0.62, 0.1, 0.04, 0.2, 0.03, 0.0, 0.22, 0.17, 0.42, 0.28, 0.12, 0.05, 0.27, 0.13], "other_optical_frequencies_cm-1": [58, 67, 73, 85, 87, 100, 103, 107, 139, 153, 168, 185, 203, 219, 231, 277, 303, 314, 441, 491, 515, 578, 628, 674], "highest_polar_longitudinal_frequency_cm-1": 679}, "structure": {"cell": {"a": 5.28, "b": 8.001, "c": 7.845, "alpha": 88.71, "beta": 80.69, "gamma": 82.48}, "sites": [["Co", "2i", 0.0225, 0.288, 0.4846], ["Sb", "2i", 0.3988, 0.9735, 0.7002], ["Sb", "2i", 0.4284, 0.5273, 0.7086], ["O", "2i", 0.2653, 0.471, 0.4866], ["O", "2i", 0.2767, 0.7589, 0.6386], ["O", "2i", 0.2847, 0.0837, 0.4834], ["Br", "2i", 0.1519, 0.7809, 0.2055], ["Br", "2i", 0.2485, 0.297, 0.1309]], "relaxed_in": "r²SCAN+U+rVV10 (U = 2.3 eV on Co)", "starting_structure": "a calculated one from the Materials Project"}, "ground_state": {"method": "r²SCAN+U+rVV10", "program": "dft", "energy_above_hull_meV_per_atom": 0, "magnetic_order": "antiferromagnetic"}, "notes_on_the_results": {"notes": ["Those differ slightly, which adds to the error of any difference between the runs, and can by itself fail a check.", "Perturbation theory here doesn't take r²SCAN with spin, so the electronic permittivity is HSE06's, on the same structure. The field's k-mesh was a little too coarse. So HSE06's response is corrected by half of the change that PBEsol+U shows from that mesh to a converged one, since HSE06's electronic permittivity changed by about that share in our tests. Uncorrected, the mean electronic permittivity is 4.40.", "Light that passes straight through the layers has indices of 2.094 and 2.232, which differ by 0.138.", "For a field straight across the layers the static permittivity is 6.86. Of the 6.60 that the ions add to the mean permittivity, 1.22 comes from the vibration at 87 cm⁻¹ (kinetic energy 71% Br and 23% Sb), 1.20 from that at 75 cm⁻¹ (61% Br and 33% Sb) and 0.62 from that at 133 cm⁻¹ (71% Br and 18% Sb). The lowest vibration that adds 0.1 or more is at 61 cm⁻¹ (64% Sb and 26% Br), and adds 0.29. The polar vibrations' mean frequency, weighted by what each adds and taken over inverse squares, is 99 cm⁻¹.", "The lowest optical vibration's kinetic energy is 98% Br, and the highest one's 97% O.", "The structure's symmetry forbids piezoelectricity.", "For comparison, the crystal was relaxed again and calculated wholly in PBEsol, with a U of 3.32 eV on Co, without dispersion forces. Its volume there is 2.9% larger. Its gap on the k-mesh is then 2.46 eV. That gives a mean electronic permittivity of 5.02 and a static one of 11.9, with the lowest vibration at 51 cm⁻¹. That relaxation, and any run in PBEsol with phonons or Berry phases, count in this record's times, but not in its values."]}, "run_times": {"this_property": ["r²SCAN+U+rVV10 finite-difference Γ-point phonons with their ground state (32 atoms, 30 k-points, spin-polarised): 35 min on 16 vCPUs (AMD EPYC).", "r²SCAN+U+rVV10 single point with Berry-phase polarisation, 49 runs (32 atoms, 48 k-points, spin-polarised): 28 to 99 s each on 16 vCPUs (AMD EPYC), summing to 65 min.", "HSE06 single point (32 atoms, 8 k-points, spin-polarised): 17 min on 16 vCPUs (AMD EPYC).", "HSE06 DFPT permittivity and Born charges with their ground state (32 atoms, 8 k-points, spin-polarised): 1.9 h on 32 vCPUs (AMD EPYC).", "PBEsol+U single point, 3 runs (32 atoms, spin-polarised): from 11 s (18 k-points) to 31 s (72 k-points) on 16 vCPUs (AMD EPYC), summing to 57 s.", "PBEsol+U search for the lowest filling of the orbitals (32 atoms, 6 k-points, spin-polarised, light settings): 90 s on 4 vCPUs (AMD EPYC).", "PBEsol+U single point with band energies, 5 runs (32 atoms, spin-polarised): from 29 s (70 k-points, bands at 7 k-points) to 72 s (72 k-points, bands at 71 k-points) on 16 vCPUs (AMD EPYC), summing to 4.5 min.", "PBEsol+U DFPT permittivity and Born charges with their ground state (32 atoms, 8 k-points, spin-polarised): 6.8 min on 16 vCPUs (AMD EPYC).", "PBEsol+U DFPT permittivity and Born charges with their ground state (32 atoms, 30 k-points, further k-points of its own for the field's response, spin-polarised): 5.5 min on 16 vCPUs (AMD EPYC).", "PBEsol+U relaxation, 3 runs (32 atoms, spin-polarised): from 15 s (18 k-points, 2 steps) to 61 s (70 k-points, 2 steps) on 16 vCPUs (AMD EPYC), summing to 1.9 min.", "PBEsol+U DFPT Γ-point phonons, permittivity and Born charges with their ground state (32 atoms, 24 k-points, further k-points of its own for the field's response, spin-polarised): 9.8 min on 16 vCPUs (AMD EPYC).", "Together these used 101 vCPU-hours."]}}